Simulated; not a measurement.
{"formula": "Pd4SnSi", "space_group": "Pnma", "property": "orbital make-up of the electronic states", "method": {"name": "r²SCAN, with Löwdin's projections of the states", "program": "our DFT code", "known_error": "In our tests on 61 crystals, our DFT code and VASP agreed within 0.05 eV on a centre and 1 point on a share nine times in ten, but another choice of orbitals often changes a share by 10 to 60% of itself, and typically moves a centre by 0.1 eV, or by 0.3 for an early metal's d and 0.7 for a metal's p."}, "notes": ["Our DFT code projects the states on free atoms' orbitals, made orthogonal by Löwdin's method, and our own script averages over energy, so counts and shares are approximate.", "A shell's centre is the mean energy of the middle 80% of its filled states, over all its element's atoms, and its marks are the means around their 10% and 90% points. Its count includes its share of the bonds, so a formally empty shell has one too.", "Energies are from the Fermi level, and states are counted down to −12 eV, or −17 for Sn 5s, Sn 5p and Si 3p. A shell may have gaps between its marks, so its centre is a mean and needn't be a level. Weight in a distant band can pull a mark far out, and the centre too.", "Densities of states are of both spins, and are converged to about 5%, except beside narrow peaks and in dips. Those at the Fermi level are averaged over about 0.1 eV, so beside a steep edge they take in its tail.", "The rest of the states lies in shells that aren't named, such as most elements' outer s, or in no orbital, as between the atoms. Most metals' empty p shells aren't projected on, so their neighbours' counts and shares take in part of that weight.", "These states are calculated without spin–orbit coupling, which would split Sn 5p."], "structure": {"cell": {"a": 6.789, "b": 3.483, "c": 15.909}, "sites": [["Pd", "4c", 0.0032, 0.25, 0.065], ["Pd", "4c", 0.0619, 0.25, 0.7951], ["Pd", "4c", 0.1248, 0.25, 0.3517], ["Pd", "4c", 0.1332, 0.25, 0.5447], ["Sn", "4c", 0.2521, 0.25, 0.1895], ["Si", "4c", 0.2502, 0.25, 0.9439]], "relaxed_in": "r²SCAN", "starting_structure": "a calculated one from the Alexandria database"}, "values": {"filled_shells": {"Pd 4d": {"electrons_per_atom": 9.3, "centre_eV": -3.44, "lower_mark_eV": -5.5, "upper_mark_eV": -1.8}, "Sn 5s": {"electrons_per_atom": 1.4, "centre_eV": -8.08, "lower_mark_eV": -9.7, "upper_mark_eV": -2.1}, "Sn 5p": {"electrons_per_atom": 2.6, "centre_eV": -3.8, "lower_mark_eV": -6.4, "upper_mark_eV": -0.8}, "Si 3p": {"electrons_per_atom": 2.7, "centre_eV": -4.63, "lower_mark_eV": -6.5, "upper_mark_eV": -0.9}}, "states_at_the_fermi_level_per_eV_per_atom": 0.2, "mean_states_per_eV_per_atom_in_ranges_from_the_fermi_level": {"−1.5 to 0 eV": 0.4, "−0.3 to 0 eV": 0.21, "0 to 0.3 eV": 0.16, "0 to 1.5 eV": 0.25}, "shares_at_the_fermi_level_percent": {"Pd 4d": 38, "Sn 5p": 22, "Si 3p": 20, "Sn 5s": 5, "the rest": 15}, "states_at_the_fermi_level_per_eV_per_atom_of_its_element": {"Pd 4d": 0.11, "Sn 5s": 0.061, "Sn 5p": 0.26, "Si 3p": 0.24}}, "ground_state": {"method": "r²SCAN", "program": "our DFT code", "energy_above_hull_meV_per_atom": 9, "magnetic_order": "none"}, "notes_on_the_results": {"notes": ["Within 1.5 eV of the Fermi level the density of states, per eV and atom and averaged over about 0.1 eV, is highest (0.64) at the lower end of that range. Within 1.5 eV of the Fermi level it is lowest (0.14) at +0.35 eV."]}, "run_times": {"this_property": ["Our DFT code, r²SCAN single point with density of states (24 atoms, 180 k-points, 950-point k-mesh for the density of states): 2.8 min on 16 vCPUs (Intel Xeon)."]}}